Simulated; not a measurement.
{"material": "amorphous C₈₄H₁₆ at 2.822 g/cm³", "family": "covalent amorphous films", "design": {"base": "C", "second": "H", "second_percent": 16, "third": null, "third_percent": 0, "fourth": null, "fourth_percent": 0, "packing": 90}, "nominal_atomic_percent": {"C": 84.0, "H": 16.0}, "method": "One cell of this glass, which learned potentials quenched from the melt and DFT then relaxed. One cell's values scatter about the glass's. Springs hindered gas molecules from forming while it was hot, and where there is Si they also hinder any O from bonding to C or H. The density is an input. So fast a quench leaves far more dangling bonds than a real film has, and the composition may really crystallise or unmix. VASP then calculated the cells in r²SCAN+rVV10 at one k-point, without spin. A cell counts as relaxed if no force is over 0.15 eV/Å. A learned potential proposes how the ions follow a strain or a field, and directions in which it slides are pinned. That can leave one cell's modulus a fifth too high. The moduli are Voigt's averages, an upper bound. Neighbours are counted within 0.4 Å of the sum of their covalent radii but not across four-membered rings, and their means are over the atoms other than hydrogen. The mean bond length averages each kind of bond's median, and leaves out bonds to hydrogen. The formation energy is from the elements' crystals and molecules, whose runs had their own cutoff and k-meshes, with no correction. The electrons' responses are plain r²SCAN's. The spectrum is of independent electrons on a finer mesh, with the empty bands raised by HSE06's shift. The index is at 633 nm, from ε∞ in a finite field, with that spectrum's dispersion. A defect's absorption can pull a cell's index below √ε∞.", "check_against_measurements": {"summary": "Against measurements on deposited films, at their measured densities, this method's mean error, and its root-mean-square error in a change, were: Young's modulus 15% high and 31% (9 cases, and 4 with no value); index 31% high and 76% (10 cases, and 7 with no value); dielectric constant κ 4% low and 23% (13 cases, and 1 with no value). Over amorphous materials of all sorts, they were 1% high and 2% for 50 bond lengths, and 1% high and 13% for 53 coordination numbers. The index did no better than predicting no change. No formation energy or thermal conductivity was compared.", "properties": {"Young's modulus": {"bar": "missed, with an error in a change of 31%, against a bar of 22% and 143% for predicting no change", "least_change_taken_as_resolved": "37%"}, "dielectric constant κ": {"bar": "missed, with an error in a change of 23%, against a bar of 15% and 40% for predicting no change", "least_change_taken_as_resolved": "27%"}, "mean bond length": {"bar": "missed, with an error in a change of 2.7% among films, against a bar of 2% and 22% for predicting no change", "least_change_taken_as_resolved": "4%"}, "mean coordination number": {"bar": "missed, with an error in a change of 13% (15% among films), against a bar of 10% and 69% for predicting no change", "least_change_taken_as_resolved": "17%"}}, "failed": {"refractive index": "an error in a change of 76%, against a bar of 3.5% and 18% for predicting no change"}}, "atoms_in_the_cell": {"C": 94, "H": 18}, "density_g_per_cm3": 2.822, "youngs_modulus_gpa": 550.471, "mean_coordination": 3.617, "mean_bond_length_angstrom": 1.505, "formation_energy_ev_per_atom": 0.469, "pressure_gpa": 13.546, "bulk_modulus_gpa": 306.188, "shear_modulus_gpa": 229.294, "failures": [], "structure_from_the_learned_potential": {"cubic_cell_side_angstrom": 8.772, "positions_angstrom": {"C": [[8.674, 3.456, 0.302], [0.931, 7.03, 5.783], [4.052, 7.719, 8.175], [3.152, 0.428, 3.607], [4.234, 4.983, 7.59], [7.082, 4.574, 7.642], [7.996, 2.727, 5.921], [7.964, 0.299, 6.802], [0.383, 4.375, 1.445], [6.208, 8.625, 8.638], [3.41, 7.723, 5.739], [2.793, 8.167, 8.273], [5.251, 1.382, 5.735], [4.603, 6.81, 0.462], [0.621, 3.897, 7.883], [6.422, 3.165, 4.007], [7.979, 5.117, 4.947], [0.96, 5.753, 0.913], [2.834, 5.625, 4.736], [7.375, 6.185, 0.438], [6.46, 5.591, 8.428], [4.976, 7.148, 4.064], [3.166, 0.315, 6.193], [5.714, 7.753, 1.067], [4.634, 1.74, 0.478], [6.187, 1.262, 0.29], [6.997, 8.504, 5.728], [1.822, 3.333, 4.774], [2.062, 3.725, 7.809], [1.593, 1.387, 7.908], [6.758, 3.984, 2.672], [1.981, 7.83, 2.03], [4.057, 2.034, 7.88], [6.945, 6.158, 4.822], [4.079, 7.822, 3.105], [4.14, 2.889, 2.683], [7.179, 3.435, 8.749], [8.389, 7.957, 1.642], [8.182, 4.48, 2.585], [3.107, 1.225, 4.922], [7.081, 7.146, 1.477], [6.937, 2.143, 8.101], [2.832, 4.176, 5.046], [4.785, 7.489, 5.367], [0.602, 0.049, 3.805], [6.32, 0.899, 5.071], [2.892, 4.907, 8.038], [5.097, 5.723, 8.41], [2.234, 5.906, 3.387], [8.736, 6.128, 8.575], [0.244, 5.55, 6.047], [2.446, 8.706, 0.844], [7.121, 3.815, 5.343], [7.415, 1.214, 2.672], [2.604, 2.453, 7.884], [8.605, 5.071, 7.441], [1.225, 0.782, 0.484], [2.466, 5.647, 0.454], [4.462, 0.869, 6.898], [0.752, 6.943, 1.948], [1.852, 1.944, 4.863], [6.378, 3.176, 1.441], [2.433, 6.802, 5.567], [4.139, 3.651, 5.335], [4.852, 3.029, 1.311], [5.895, 6.062, 3.797], [3.055, 6.875, 2.49], [8.326, 0.181, 2.71], [5.149, 8.463, 7.511], [0.085, 7.529, 8.094], [7.073, 1.783, 4.018], [5.791, 5.139, 2.843], [0.751, 6.362, 3.394], [4.311, 2.192, 5.043], [7.666, 8.482, 8.132], [0.67, 1.275, 4.601], [7.655, 1.799, 6.975], [3.813, 0.749, 1.36], [5.815, 7.747, 6.394], [0.698, 8.123, 6.841], [8.316, 1.976, 4.786], [8.62, 5.191, 3.621], [0.297, 7.439, 4.462], [7.566, 7.512, 4.688], [1.882, 8.661, 3.189], [6.255, 4.229, 6.454], [6.776, 1.744, 1.557], [2.038, 0.147, 7.2], [4.894, 3.032, 4.002], [3.339, 1.56, 2.53], [4.854, 8.569, 2.036], [0.025, 8.6, 0.348], [4.901, 4.306, 6.44], [3.435, 6.271, 1.214]], "H": [[1.088, 4.909, 5.882], [1.251, 3.838, 1.847], [6.411, 6.046, 5.745], [0.895, 3.719, 4.397], [0.116, 2.469, 0.642], [5.479, 0.459, 2.616], [1.014, 1.469, 1.29], [4.668, 2.857, 7.551], [7.001, 6.648, 2.415], [7.199, 7.924, 3.749], [2.327, 1.91, 2.345], [0.717, 1.807, 7.436], [3.371, 3.657, 2.672], [4.41, 3.87, 0.79], [6.219, 6.878, 6.892], [3.894, 5.767, 4.601], [2.228, 4.966, 2.847], [4.973, 5.2, 2.145]]}}, "structure_relaxed_by_dft": {"cubic_cell_side_angstrom": 8.772, "positions_angstrom": {"C": [[8.655, 3.465, 0.316], [0.927, 7.018, 5.786], [4.07, 7.716, 8.192], [3.175, 0.426, 3.606], [4.22, 4.996, 7.591], [7.072, 4.59, 7.642], [7.981, 2.711, 5.897], [7.981, 0.301, 6.802], [0.38, 4.377, 1.45], [6.207, 8.627, 8.641], [3.415, 7.706, 5.748], [2.787, 8.138, 8.288], [5.256, 1.375, 5.731], [4.596, 6.829, 0.488], [0.627, 3.897, 7.899], [6.42, 3.17, 4.004], [7.973, 5.117, 4.949], [0.962, 5.758, 0.913], [2.831, 5.613, 4.723], [7.376, 6.208, 0.434], [6.453, 5.629, 8.424], [4.98, 7.166, 4.077], [3.167, 0.301, 6.2], [5.717, 7.758, 1.077], [4.632, 1.74, 0.476], [6.166, 1.269, 0.272], [7.006, 8.514, 5.719], [1.811, 3.325, 4.78], [2.066, 3.728, 7.821], [1.6, 1.38, 7.91], [6.752, 3.984, 2.682], [1.986, 7.838, 2.027], [4.057, 2.028, 7.875], [6.949, 6.165, 4.817], [4.078, 7.845, 3.124], [4.128, 2.892, 2.697], [7.158, 3.45, 8.748], [8.403, 7.955, 1.634], [8.182, 4.46, 2.588], [3.105, 1.221, 4.934], [7.095, 7.155, 1.492], [6.95, 2.143, 8.103], [2.815, 4.167, 5.057], [4.791, 7.453, 5.391], [0.615, 0.029, 3.821], [6.307, 0.89, 5.038], [2.857, 4.945, 8.0], [5.083, 5.736, 8.415], [2.238, 5.906, 3.387], [8.738, 6.129, 8.577], [0.242, 5.55, 6.042], [2.473, 8.717, 0.85], [7.109, 3.817, 5.336], [7.454, 1.232, 2.646], [2.611, 2.447, 7.896], [8.598, 5.073, 7.436], [1.238, 0.788, 0.488], [2.462, 5.657, 0.447], [4.471, 0.858, 6.9], [0.754, 6.939, 1.945], [1.835, 1.931, 4.883], [6.364, 3.183, 1.441], [2.434, 6.779, 5.574], [4.141, 3.654, 5.33], [4.84, 3.035, 1.321], [5.895, 6.078, 3.784], [3.055, 6.874, 2.502], [8.361, 0.207, 2.696], [5.161, 8.451, 7.516], [0.084, 7.53, 8.091], [7.071, 1.787, 3.991], [5.79, 5.153, 2.834], [0.754, 6.346, 3.39], [4.307, 2.188, 5.056], [7.671, 8.484, 8.138], [0.66, 1.24, 4.635], [7.699, 1.809, 6.987], [3.817, 0.749, 1.365], [5.846, 7.741, 6.4], [0.69, 8.131, 6.835], [8.304, 1.964, 4.773], [8.625, 5.174, 3.62], [0.303, 7.422, 4.452], [7.569, 7.514, 4.67], [1.893, 8.672, 3.177], [6.248, 4.244, 6.449], [6.79, 1.756, 1.528], [2.037, 0.129, 7.203], [4.878, 3.06, 4.029], [3.339, 1.557, 2.529], [4.865, 8.578, 2.045], [0.043, 8.597, 0.343], [4.897, 4.321, 6.443], [3.448, 6.247, 1.242]], "H": [[1.084, 4.911, 5.864], [1.252, 3.825, 1.838], [6.395, 6.061, 5.722], [0.896, 3.72, 4.381], [0.084, 2.471, 0.667], [5.485, 0.483, 2.625], [1.029, 1.495, 1.287], [4.657, 2.862, 7.557], [7.027, 6.638, 2.423], [7.174, 7.911, 3.744], [2.33, 1.919, 2.328], [0.728, 1.783, 7.431], [3.356, 3.66, 2.7], [4.393, 3.881, 0.807], [6.289, 6.895, 6.912], [3.887, 5.735, 4.576], [2.235, 4.975, 2.828], [4.975, 5.212, 2.129]]}}, "run_times": ["melt and quenches on learned NEPs in LAMMPS, and an anneal on PET-MAD-S 1.6, 6 runs (112 to 113 atoms): 6,217 to 6,350 s each on 4 vCPUs (AMD EPYC).", "r²SCAN+rVV10 relaxation in VASP, 6 runs (112 to 113 atoms): 211 to 1,004 s each on 16 vCPUs (AMD EPYC, Intel Xeon).", "r²SCAN response to a field in VASP, with no result, 3 runs: 38 to 84 s each on 16 vCPUs (AMD EPYC, Intel Xeon).", "r²SCAN+rVV10 elastic constants in VASP, 6 runs (112 to 113 atoms): 419 to 752 s each on 16 vCPUs (AMD EPYC, Intel Xeon).", "HSE06 levels in VASP, 4 runs (112 to 113 atoms): 74 to 413 s each on 16 vCPUs (AMD EPYC, Intel Xeon).", "r²SCAN optical spectrum in VASP, 4 runs (112 to 113 atoms): 388 to 453 s each on 16 vCPUs (AMD EPYC).", "r²SCAN response to a field in VASP (113 atoms): 604 s on 16 vCPUs (Intel Xeon).", "r²SCAN+rVV10 force constants in VASP (113 atoms): 878 s on 16 vCPUs (Intel Xeon)."]}